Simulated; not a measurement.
{"formula": "Ti5VS10", "space_group": "P-1", "property": "electric field gradients and quadrupole couplings", "method": {"name": "r²SCAN", "program": "dft", "known_error": "In our tests on 74 crystals, none a known magnet or with a U, 83 quadrupole couplings lay typically 10% from the measured ones, but small ones can be far off, and in four salts with nearly degenerate d orbitals Fe's Mössbauer splittings were mostly 1.6 to 3 times too large."}, "notes": ["The gradients are for atoms at rest. Vzz is the tensor's principal value of largest size. A coupling is the size of eQVzz/h, for the isotope's tabulated quadrupole moment Q (Stone, IAEA, INDC(NDS)-0833, 2021). A site's number counts its element's sites in the structure's order.", "The gradients are those of the magnetic state, whose order, uneven filling of the orbitals or slight distortion can give a site a gradient or an asymmetry that the structure's symmetry forbids. Where it makes a site's atoms differ, the largest is given. An NQR line leaves out the hyperfine field of that order, which would split it.", "The remaining notes are on the crystal's structure and ground state.", "Without a U, r²SCAN can turn an insulating sulfide or selenide with moments into a metal, as r²SCAN did GaV₄S₈ in our tests, though most such metals had no gap in HSE06 either.", "r²SCAN can give a metal moments that are too large, or that the real one lacks, and can choose the wrong order."], "caution": "Some of these results are doubtful; see the notes after them.", "structure": {"cell": {"a": 5.916, "b": 6.787, "c": 8.314, "alpha": 107.07, "beta": 110.89, "gamma": 89.96}, "sites": [["Ti", "1a", 0, 0, 0], ["Ti", "2i", 0.1977, 0.3991, 0.4021], ["Ti", "2i", 0.3937, 0.8066, 0.7897], ["V", "1e", 0.5, 0.5, 0], ["S", "2i", 0.0829, 0.7449, 0.4982], ["S", "2i", 0.1201, 0.6556, 0.8983], ["S", "2i", 0.2868, 0.1514, 0.9024], ["S", "2i", 0.3106, 0.055, 0.2963], ["S", "2i", 0.4845, 0.5441, 0.3001]], "relaxed_in": "r²SCAN", "starting_structure": "a guess, made by putting other elements into another crystal's structure, and relaxing or resizing it with learned potentials"}, "values": {"sites": {"Ti1": {"Vzz_1e21_V_per_m2": -2.03, "asymmetry": 0.5, "isotope": "49Ti", "quadrupole_coupling_size_MHz": 12.2, "highest_NQR_line_MHz": 2.54}, "Ti2": {"Vzz_1e21_V_per_m2": -1.95, "asymmetry": 0.39, "isotope": "49Ti", "quadrupole_coupling_size_MHz": 11.6, "highest_NQR_line_MHz": 2.45}, "Ti3": {"Vzz_1e21_V_per_m2": -2.84, "asymmetry": 0.14, "isotope": "49Ti", "quadrupole_coupling_size_MHz": 17.0, "highest_NQR_line_MHz": 3.63}, "V": {"Vzz_1e21_V_per_m2": -0.63, "asymmetry": 0.29, "Vzz_axis": "at 23° to its shortest bond (to S)", "isotope": "51V", "quadrupole_coupling_size_MHz": 0.787, "highest_NQR_line_MHz": 0.167}, "S1": {"Vzz_1e21_V_per_m2": -1.33, "asymmetry": 0.64, "isotope": "33S", "quadrupole_coupling_size_MHz": 2.24, "highest_NQR_line_MHz": 1.19}, "S2": {"Vzz_1e21_V_per_m2": 1.61, "asymmetry": 0.54, "isotope": "33S", "quadrupole_coupling_size_MHz": 2.71, "highest_NQR_line_MHz": 1.42}, "S3": {"Vzz_1e21_V_per_m2": -1.69, "asymmetry": 0.95, "isotope": "33S", "quadrupole_coupling_size_MHz": 2.84, "highest_NQR_line_MHz": 1.62}, "S4": {"Vzz_1e21_V_per_m2": -0.97, "asymmetry": 0.37, "isotope": "33S", "quadrupole_coupling_size_MHz": 1.63, "highest_NQR_line_MHz": 0.834}, "S5": {"Vzz_1e21_V_per_m2": 1.51, "asymmetry": 0.62, "isotope": "33S", "quadrupole_coupling_size_MHz": 2.53, "highest_NQR_line_MHz": 1.34}}}, "ground_state": {"method": "r²SCAN", "program": "dft", "energy_above_hull_meV_per_atom": 2, "magnetic_order": "antiferromagnetic"}, "notes_on_the_results": {"notes": ["By Löwdin's projections, V's d orbitals hold 3.76 electrons, and dxy + dx²−y² − (dxz + dyz)/2 − dz² is −0.04, with z along the axis of Vzz. These counts move charge from anions to cations, so they compare only between sites with like neighbours, and to about 0.03 electron. A positive imbalance makes Vzz more positive, but uneven p orbitals, which aren't counted, often outweigh it.", "At Ti1, Ti2, Ti3, S1, S2, S3, S4 and S5, a coarser mesh of k-points may change the gradient by up to a quarter, or by 0.04 × 10²¹ V/m² where it is small.", "Where the asymmetry is near 1, Vzz's sign and axis say little."]}, "run_times": {"this_property": ["r²SCAN single point with electric field gradients, 2 runs (32 atoms, spin-polarised): 88 s (120 k-points) and 2.8 min (216 k-points) on 16 vCPUs (AMD EPYC).", "r²SCAN single point (32 atoms, 384 k-points, spin-polarised): 13 min on 16 vCPUs (AMD EPYC).", "Together these used 4.6 vCPU-hours."]}}